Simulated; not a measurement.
{"formula": "RbAgThS3", "space_group": "Cmcm", "property": "Bader charges", "method": {"name": "r²SCAN+rVV10, with Bader's analysis of the density", "program": "our DFT code", "known_error": "In our tests on over 100 crystals, our DFT code's and VASP's mean charges of an element differed by 0.01 e in the median, and by about 0.3 e at most, in perchlorates, where our DFT code's match a calculation with all the electrons."}, "notes": ["A Bader charge is not an oxidation state: in a salt it's usually smaller, and in an alloy it also counts how the atoms share the space.", "Our own script averages the atoms' charges, and gives any maximum of the density on a bond between two like atoms of a non-metal or metalloid to those atoms.", "The values leave out spin–orbit coupling.", "The remaining notes are on the crystal's structure and ground state.", "r²SCAN+rVV10 puts Cu's and Ag's filled d levels too high, so such a compound's gap is typically 0.6 to 1.1 eV too narrow, and can close."], "values": {"mean_charges_e": {"Rb": 0.83, "Ag": 0.25, "Th": 2.34, "S": -1.14}, "mean_basin_volumes_Å3": {"Rb": 27.5, "Ag": 19.9, "Th": 20.6, "S": 30.9}}, "structure": {"cell": {"a": 4.197, "b": 14.301, "c": 10.709}, "sites": [["Rb", "4c", 0, 0.2583, 0.25], ["Ag", "4c", 0, 0.5424, 0.25], ["Th", "4a", 0, 0, 0], ["S", "4c", 0, 0.9378, 0.25], ["S", "8f", 0, 0.3737, 0.5452]], "relaxed_in": "r²SCAN+rVV10", "starting_structure": "a calculated one from the Open Quantum Materials Database"}, "ground_state": {"method": "r²SCAN+rVV10", "program": "our DFT code", "energy_above_hull_meV_per_atom": 0, "magnetic_order": "none"}, "run_times": {"this_property": ["Our DFT code, r²SCAN+rVV10 single point with Bader charges (12 atoms, 144 k-points): 41 s on 4 vCPUs (Intel Xeon)."]}}